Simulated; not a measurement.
{"formula": "K2NaCo(NO2)6", "space_group": "Fm-3", "property": "electric field gradients and quadrupole couplings", "method": {"name": "r²SCAN+U (U = 2.3 eV on Co)", "program": "dft", "known_error": "In our tests on 74 crystals, none a known magnet or with a U, 83 quadrupole couplings lay typically 10% from the measured ones, but small ones can be far off, and in four salts with nearly degenerate d orbitals Fe's Mössbauer splittings were mostly 1.6 to 3 times too large."}, "notes": ["The gradients are for atoms at rest. Vzz is the tensor's principal value of largest size. A coupling is the size of eQVzz/h, for the isotope's tabulated quadrupole moment Q (Stone, IAEA, INDC(NDS)-0833, 2021).", "The remaining notes are on the crystal's structure and ground state.", "In a compound of low-spin Fe, Co or Ni without moments, the gap in r²SCAN+U can be too wide as well as too narrow."], "values": {"sites": {"K": {"Vzz_1e21_V_per_m2": 0.0}, "Na": {"Vzz_1e21_V_per_m2": 0.0}, "Co": {"Vzz_1e21_V_per_m2": 0.0}, "N": {"Vzz_1e21_V_per_m2": -7.89, "asymmetry": 0.3, "Vzz_axis": "along ⟨100⟩", "isotope": "14N", "quadrupole_coupling_size_MHz": 3.9, "highest_NQR_line_MHz": 3.22}, "O": {"Vzz_1e21_V_per_m2": -20.7, "asymmetry": 0.61, "isotope": "17O", "quadrupole_coupling_size_MHz": 12.8, "highest_NQR_line_MHz": 3.61}}}, "structure": {"cell": {"a": 10.186}, "sites": [["K", "8c", 0.25, 0.25, 0.25], ["Na", "4a", 0, 0, 0], ["Co", "4b", 0.5, 0.5, 0.5], ["N", "24e", 0.3084, 0, 0], ["O", "48h", 0, 0.1047, 0.2474]], "relaxed_in": "r²SCAN+U (U = 2.3 eV on Co)", "starting_structure": "a calculated one from the Materials Cloud three-dimensional crystals database, as copied in the data set Massive Atomic Diversity"}, "ground_state": {"method": "r²SCAN+U", "program": "dft", "energy_above_hull_meV_per_atom": 99, "magnetic_order": "none"}, "notes_on_the_results": {"notes": ["By Löwdin's projections, N's p orbital along the axis of Vzz holds 1.33 electrons, and the two across it 0.99 each on average. These counts move charge from anions to cations, so they compare only between sites with like neighbours, and to about 0.03 electron. In our tests such counts followed large changes of a gradient, but not always those of about 10%."]}, "run_times": {"this_property": ["r²SCAN+U single point with electric field gradients (22 atoms, 5×5×5 k-mesh): 12 s on 4 vCPUs (AMD EPYC).", "r²SCAN+U single point (22 atoms, 5×5×5 k-mesh): 16 s on 4 vCPUs (AMD EPYC).", "Together these used 1.9 vCPU-minutes."]}}